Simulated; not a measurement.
{"formula": "Fe3Ni4", "space_group": "Immm", "property": "magnetic ground state among collinear orders", "method": {"name": "r²SCAN", "program": "dft", "known_error": "On metals of V to Ni other than oxides and halides in our tests, it told rightly whether a magnet has a net moment or is an antiferromagnet in 82 of 96, made strong magnets' net moments 14% too large on average, and gave moments to 13 of 22 that have no magnetic order. Its competing phases and elements may have used one too. Put on one zero, their energies agreed within 0.13 meV per atom in nine of ten, but about one magnetic run in fifty ended in another state."}, "notes": ["The moments are spins alone, and a site's is that within a sphere whose radius is about 0.4 of its atom's shortest bond.", "A label such as Fe1 counts that element's sites, in the structure's order.", "Moments that are too large can reverse the polarisation's sign, as they do in iron.", "r²SCAN puts the magnetic metals Cr, Fe and Co too low in energy beside many of their compounds, so one that has been made can seem unstable, most of all where that element is among its competing phases.", "In our tests r²SCAN made most magnetic metals' net moments too large, a few by over half. A weak moment can be several times too large, and even a large one may not be real."], "caution": "Some of these results are doubtful; see the notes after them.", "values": {"magnetic_order": "ferromagnetic", "kind_of_order_is_decided_in_this_method": true, "net_moment_μB_per_formula_unit": 11.45, "magnetisation_T": 1.72, "site_moments_μB": {"Fe1": 2.99, "Fe2": 3.0, "Ni1": 0.74, "Ni2": 0.79}, "spin_polarisation_at_fermi_level_percent": -63, "list_of_orders": [{"order": "parallel spins", "energy_meV_per_magnetic_atom": 0}, {"order": "spins opposed in none of the Fe1–Fe1 pairs at 2.51 Å, none of the Fe1–Fe2 pairs at 2.58 Å, none of the Fe1–Fe1 pairs at 3.49 Å and half of the Fe2–Fe2 pairs at 4.30 Å", "energy_meV_per_magnetic_atom": 34}, {"order": "spins opposed in none of the Fe1–Fe1 pairs at 2.51 Å, all of the Fe1–Fe2 pairs at 2.58 Å, none of the Fe1–Fe1 pairs at 3.49 Å and none of the Fe2–Fe2 pairs at 4.30 Å", "energy_meV_per_magnetic_atom": 81}, {"order": "spins opposed in all of the Fe1–Fe1 pairs at 2.51 Å, none of the Fe1–Fe2 pairs at 2.58 Å, none of the Fe1–Fe1 pairs at 3.49 Å and 3/4 of the Fe2–Fe2 pairs at 4.30 Å", "energy_meV_per_magnetic_atom": 146}]}, "structure": {"cell": {"a": 2.509, "b": 3.49, "c": 17.741}, "sites": [["Fe", "2a", 0, 0, 0], ["Fe", "4i", 0, 0, 0.1452], ["Ni", "4i", 0, 0, 0.2857], ["Ni", "4i", 0, 0, 0.4286]], "relaxed_in": "r²SCAN", "starting_structure": "a calculated one from the Alexandria database"}, "ground_state": {"method": "r²SCAN", "program": "dft", "energy_above_hull_meV_per_atom": 21}, "notes_on_the_results": {"notes": ["By their coarse meshes of k-points, the list's energies can be several meV off.", "The polarisation is averaged over about 0.1 eV, and is negative since it favours the minority spin.", "This is the lowest state found from 13 collinear starts. The list's distances and energies, per Fe or Ni atom, are from rougher runs with fewer k-points, on the structure relaxed from parallel spins. With the two compared states relaxed and with the full k-points, the best other state lies 33 meV per Fe or Ni atom higher. The list leaves out further states, from +93 up."]}}